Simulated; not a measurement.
{"formula": "MgSO3·6H2O", "space_group": "R3", "property": "electric field gradients and quadrupole couplings", "method": {"name": "r²SCAN+rVV10", "program": "dft", "known_error": "In our tests on 74 crystals, 83 quadrupole couplings of various elements lay typically 10% from the measured ones, and within 25% four times in five, though small ones can be far off."}, "notes": ["The gradients are for atoms at rest. Vzz is the tensor's principal value of largest size. A coupling is the size of eQVzz/h, for the isotope's tabulated quadrupole moment Q (Stone, IAEA, INDC(NDS)-0833, 2021). A site's number counts its element's sites in the structure's order.", "Our tests had no ²H. Where water or a CH₃, NH₃ or NH₄ group turns, a measured coupling is an average, and can be far smaller.", "The remaining notes are on the crystal's structure and ground state.", "In a crystal of molecules, the gap in r²SCAN+rVV10 was typically 35 to 45% narrower than by G₀W₀ in our tests."], "values": {"sites": {"Mg": {"Vzz_1e21_V_per_m2": 0.045, "asymmetry": 0.0, "Vzz_axis": "along c", "isotope": "25Mg", "quadrupole_coupling_size_MHz": 0.216, "highest_NQR_line_MHz": 0.065}, "H1": {"Vzz_1e21_V_per_m2": 3.08, "asymmetry": 0.13, "isotope": "2H", "quadrupole_coupling_size_MHz": 0.213, "highest_NQR_line_MHz": 0.166}, "H2": {"Vzz_1e21_V_per_m2": 2.85, "asymmetry": 0.14, "isotope": "2H", "quadrupole_coupling_size_MHz": 0.197, "highest_NQR_line_MHz": 0.155}, "H3": {"Vzz_1e21_V_per_m2": 3.49, "asymmetry": 0.14, "isotope": "2H", "quadrupole_coupling_size_MHz": 0.241, "highest_NQR_line_MHz": 0.189}, "H4": {"Vzz_1e21_V_per_m2": 3.27, "asymmetry": 0.14, "isotope": "2H", "quadrupole_coupling_size_MHz": 0.226, "highest_NQR_line_MHz": 0.178}, "S": {"Vzz_1e21_V_per_m2": -21.5, "asymmetry": 0.0, "isotope": "33S", "quadrupole_coupling_size_MHz": 36.0, "highest_NQR_line_MHz": 18.0}, "O1": {"Vzz_1e21_V_per_m2": -11.8, "asymmetry": 0.79, "isotope": "17O", "quadrupole_coupling_size_MHz": 7.29, "highest_NQR_line_MHz": 2.0}, "O2": {"Vzz_1e21_V_per_m2": 12.4, "asymmetry": 0.05, "isotope": "17O", "quadrupole_coupling_size_MHz": 7.67, "highest_NQR_line_MHz": 2.3}, "O3": {"Vzz_1e21_V_per_m2": -14.1, "asymmetry": 0.71, "isotope": "17O", "quadrupole_coupling_size_MHz": 8.7, "highest_NQR_line_MHz": 2.42}}}, "structure": {"cell": {"a": 8.729, "c": 9}, "sites": [["Mg", "3a", 0, 0, -0.0021], ["H", "9b", 0.0143, 0.5977, 0.7869], ["H", "9b", 0.026, 0.8438, 0.2485], ["H", "9b", 0.035, 0.4793, 0.5042], ["H", "9b", 0.1269, 0.3626, 0.5015], ["S", "3a", 0, 0, 0.5034], ["O", "9b", 0.0009, 0.8101, 0.1419], ["O", "9b", 0.0524, 0.8725, 0.4309], ["O", "9b", 0.1318, 0.4676, 0.5465]], "relaxed_in": "r²SCAN+rVV10", "starting_structure": "a measured one from the Crystallography Open Database"}, "ground_state": {"method": "r²SCAN+rVV10", "program": "dft", "energy_above_hull_meV_per_atom": 17, "magnetic_order": "none"}, "run_times": {"this_property": ["r²SCAN+rVV10 single point with electric field gradients (23 atoms, 250 k-points): 8 s on 16 vCPUs (AMD EPYC)."]}}